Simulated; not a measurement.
{"formula": "MgCo6P4", "space_group": "P-6m2", "property": "surface energy and work function", "of": {"face": "(2 0 -2 1)", "terminations": ["CoP, with Co at 0.38 Å beneath it as cut", "P, with 2 P at 0.24 Å beneath it as cut"]}, "method": {"name": "r²SCAN on a slab", "program": "dft", "known_error": "In our r²SCAN tests on four faces of Fe and Ni, work functions were 0.25 to 1.0 eV too low, and Fe's mean surface energy matched measurement; other magnets' are untested."}, "notes": ["Those differ slightly, which adds to the error of any difference between the runs, and can by itself fail a check.", "The slab was started in the crystal's magnetic order, and no other was tried at the face.", "The surface stress is rough: in our test on one face of a metal, it went from 0.8 to 1.9 N/m with the mesh and the thickness.", "The moments are sizes, for each element's outermost atoms, however deep those lie. Each is within a sphere whose radius is about 0.4 of its atom's shortest bond, so a change in that bond at the face changes the value by that alone.", "The cut breaks 21.1 Co–P (2.17 to 2.31 Å), 17.6 Co–Co (2.56 to 2.61 Å), 5.3 Mg–Co (2.80 Å) and 5.3 Mg–P (2.68 Å) bonds per nm², for the two new faces together.", "The slab's two sides differ, so its energy and stress are their means, and any pair of numbers is in the order of the terminations.", "The slab is bare and stoichiometric. A learned potential (PET-OMat) chose its cut and starting positions, from which r²SCAN relaxed it, with its middle held. A reconstruction may have been missed, and no other thickness was tried."], "caution": "Some of these results are doubtful; see the notes after them.", "values": {"mean_surface_energy_J_per_m2": 1.66, "work_function_eV": [4.59, 4.62], "mean_tensile_surface_stress_averaged_over_directions_N_per_m": 2.4, "outer_atoms_move_out_from_slab_middle_A": [{"P": -0.08, "Co": -0.13}, {"P": 0.0}], "moment_within_spheres_of_topmost_atoms_μB": [{"Co": 0.44}, {"Co": 0.57}], "their_moment_within_spheres_in_the_crystal_μB": [{"Co": 0.27}, {"Co": 0.49}]}, "structure": {"cell": {"a": 6.501, "c": 3.355}, "sites": [["Mg", "1a", 0, 0, 0], ["Co", "3j", 0.5353, 0.4647, 0], ["Co", "3k", 0.1995, 0.8005, 0.5], ["P", "1c", "1/3", "2/3", 0], ["P", "3k", 0.8148, 0.1852, 0.5]], "relaxed_in": "r²SCAN", "starting_structure": "a measured one from the Crystallography Open Database", "slab": {"atoms": 55, "thickness_A": 10.8, "surface_cell": {"a": 6.5, "b": 9.34, "gamma": 69.6}}}, "ground_state": {"method": "r²SCAN", "program": "dft", "energy_above_hull_meV_per_atom": 0, "magnetic_order": "ferromagnetic", "kind_of_order_is_decided_in_this_method": false}, "notes_on_the_results": {"notes": ["The final run leaves forces of up to 0.36 eV/Å, so the slab isn't fully relaxed.", "The remaining notes are on the crystal's structure and ground state.", "The magnetic order is undecided, since the lowest states are too close to rank with confidence. DFT often gives a metal weak moments that the real one lacks, so this one's may not be real."]}, "run_times": {"this_property": ["The learned potential PET-OMat, first guess at the structure, which DFT may not use (11 atoms): 13 s on 4 vCPUs (Intel Xeon).", "The learned potential PET-OMat, screening and relaxations of candidate slabs, 3 runs (at most 96 atoms): from 46 s (1 face) to 3.5 min (10 faces) on 16 vCPUs (AMD EPYC), summing to 5.7 min.", "r²SCAN relaxation in a fixed cell, 2 runs (spin-polarised, cell with vacuum): 17 min (22 atoms, 66 k-points, 5 steps) and 67 min (55 atoms, 36 k-points, 4 steps) on 16 vCPUs (AMD EPYC).", "r²SCAN single point, 2 runs (spin-polarised, cell with vacuum): 55 s (22 atoms, 153 k-points) and 9.4 min (55 atoms, 81 k-points) on 16 vCPUs (AMD EPYC).", "r²SCAN single point (11 atoms, 2,511 k-points, spin-polarised): 8 s on one H100 GPU.", "r²SCAN relaxation in a fixed cell, with its SCF unconverged (22 atoms, 66 k-points, spin-polarised, cell with vacuum, 1 step): 7.5 min on 16 vCPUs (AMD EPYC).", "r²SCAN single point (11 atoms, 1,836 k-points, spin-polarised): 32 min on 4 vCPUs (Intel Xeon Platinum 8375C).", "r²SCAN relaxation in a fixed cell, 2 runs (44 atoms, 36 k-points, spin-polarised, cell with vacuum, 6 steps): 3.1 to 3.2 min each on 16 vCPUs (AMD EPYC).", "r²SCAN single point, 4 runs (spin-polarised): from 26 s (11 atoms, 1,620 k-points) to 3.4 min (44 atoms, 81 k-points, cell with vacuum) on 16 vCPUs (AMD EPYC), summing to 7.8 min.", "Together these used 34 vCPU-hours and 8 s of an H100.", "These runs were for 4 cuts of its faces together."]}}